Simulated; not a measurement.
{"formula": "Fe5Co3", "space_group": "Immm", "property": "optical response and colour of a metal", "method": {"name": "r²SCAN", "program": "dft", "known_error": "In our tests on 21 metals, its reflectance near 633 nm missed the measured one by 4 percentage points in the median, but by 19 to 28 in copper, TiN and AuAl₂, and in an earlier test by 38 in VN."}, "notes": ["The spectrum is that of independent particles, without local fields or spin–orbit coupling. The free electrons' damping isn't calculated, but taken as 0.1 eV. The transitions between bands are smeared by 0.1 eV, and their lifetimes, which would smooth peaks and dips, are left out.", "A reflectance is a flat surface's at normal incidence, and the colour is that of its mirror reflection in daylight. They and ε are means over polarisations. The film is free-standing and has that mean ε, and the sunlight is AM1.5G. The sphere is far smaller than the wavelength, and a value for a range is a mean over photon energy. The dip is the lowest clear local minimum from 390 to 750 nm, and its place is only rough.", "These are the figures of the magnetic order that is given, and can change much with that order. The plasma energy and colour can be far off if the moments are false.", "The lowest plasmon is taken as the first energy at which ε₁ rises through zero with an ε₂ under 2, or under 5 if that zero is sharp. The strongest peak of energy loss can lie far higher.", "The remaining notes are on the crystal's structure and ground state.", "r²SCAN puts the magnetic metals Cr, Fe and Co too low in energy beside many of their compounds, so one that has been made can seem unstable, most of all where that element is among its competing phases.", "r²SCAN can give a metal moments that are too large, or that the real one lacks, and can choose the wrong order."], "structure": {"cell": {"a": 2.834, "b": 4.012, "c": 16.151}, "sites": [["Fe", "2a", 0, 0, 0], ["Fe", "4i", 0, 0, 0.2478], ["Fe", "4j", 0.5, 0, 0.3759], ["Co", "2c", 0.5, 0.5, 0], ["Co", "4j", 0.5, 0, 0.1241]], "relaxed_in": "r²SCAN", "starting_structure": "a calculated one from the Alexandria database"}, "values": {"unscreened_plasma_energy_of_free_electrons_eV": 6.36, "least_unscreened_plasma_energy_over_polarisations_eV": 6.08, "polarisation_of_plasmon_and_onset": "none, as they are those of the mean ε", "lowest_plasmon_eV": 6.92, "interband_onset_eV": null, "reflectance_percent": {"450 nm": 50, "550 nm": 51, "633 nm": 54, "650 nm": 54}, "permittivity_at_633_nm": {"ε1": -1.5, "ε2": 19}, "dip_in_reflectance": {"wavelength_nm": 480, "reflectance_percent": 50}, "interband_ε2": {"0.5 eV": 26, "0.75 eV": 25, "1 eV": 22, "1.25 eV": 20, "1.5 eV": 20, "2 eV": 18, "3 eV": 19, "5 eV": 4.8}, "plasmonic_quality_−ε1/ε2_at_633_nm": 0.08, "colour_CIELAB": {"L*": 77, "a*": 2, "b*": 1, "C*": 2}, "sunlight_absorbed_by_an_opaque_piece_percent": 38, "daylight_through_a_10_nm_film_percent": 25, "width_of_hyperbolic_range_eV": 0.0, "absorption_of_a_small_sphere_in_water_um2_per_um3": {"400 to 700 nm": 14, "700 to 1350 nm": 6.0}, "mean_interband_ε2_from_800_to_2500_nm": 22}, "ground_state": {"method": "r²SCAN", "program": "dft", "energy_above_hull_meV_per_atom": 1, "magnetic_order": "ferromagnetic"}, "notes_on_the_results": {"notes": ["The free electrons' plasma energy is 6.36 eV (6.5 along a, 6.5 along b and 6.1 along c). The mean ε₁ first rises through zero at 2.21 eV, but with an ε₂ of 17 that is too damped to count as a plasmon. The lowest zero that is sharp, or has little loss, is the plasmon at 6.92 eV. By axis, the lowest plasmons are: 6.93 eV (a zero at 2.28 eV is too damped) along a, 6.93 eV (a zero at 2.21 eV is too damped) along b and 6.89 eV (a zero at 2.15 eV is too damped) along c.", "Up to 8 eV, the mean ε₂ of the transitions between bands has a local peak of 6.8 at 7.5 eV. It is already over 1 at 0.3 eV, the lowest energy that is looked at, so no onset is given. A clear window, in which it stays under 1 just above the plasmon, is looked for only where the plasmon lies under 5 eV.", "The absorption of a small sphere of it in water has no strong, clear peak between 0.5 and 5 eV, but rises to 98 μm² per μm³ by 5 eV. The sphere's plasmon needs ε₁ near −3.5 and a small ε₂.", "From 3.06 eV to 3.22 eV, ε₁ is negative for one polarisation and positive for another, and that is the widest of several such stretches. But to count as hyperbolic it has to be larger in size than ε₂ in both, and no such range is 0.05 eV wide. Within that stretch it comes nearest at 3.12 eV, where ε is −1.0 + 19i along a, 0.49 + 18i along b and 1.0 + 21i along c."]}, "run_times": {"this_property": ["r²SCAN single point with independent-particle optics (8 atoms, 960 k-points, 149 bands, k·p interpolation between the k-points, spin-polarised): 5.1 min on 16 vCPUs (Intel Xeon)."]}}